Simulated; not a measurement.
{"material": "amorphous B₆₃H₁₈N₁₂C₇ at 1.759 g/cm³", "nominal_atomic_percent": {"B": 63.0, "C": 7.0, "H": 18.0, "N": 12.0}, "how_its_cells_were_made": "Learned potentials (NEPs) cooled 6 melts of about 115 atoms (starting temperature 2700 to 3200 K) at 5.9 to 23 K/ps, at the stated density. Of several coolings of each, the amorphous one of lowest energy was annealed by the learned potential PET-MAD. The amorphous ones were 5 from NEP89. VASP, in r²SCAN+rVV10 without spin, then relaxed each glass's atoms at 0 K. Springs hindered gas molecules from forming while it was hot. The density is an input. So fast a quench leaves far more dangling bonds than a real film has, and the composition may really crystallise or unmix.", "remarks": ["Some of these results are doubtful; see the notes after them."], "cell": "Number 2 of 4. One cell's values scatter about the glass's.", "atoms_in_the_cell": {"B": 71, "C": 8, "H": 20, "N": 13}, "structure": {"method": "A learned potential's quench, last relaxed in r²SCAN+rVV10 by our DFT code.", "cubic_cell_side_angstrom": 10.021, "positions_angstrom": {"B": [[9.6, 3.5, 6.75], [3.54, 4.16, 6.19], [0.3, 4.03, 5.35], [2.46, 2.94, 9.73], [2.44, 7.45, 8.72], [3.77, 2.13, 3.48], [3.65, 7.2, 5.81], [5.53, 5.75, 4.65], [2.96, 5.8, 8.45], [1.19, 8.59, 6.04], [0.8, 7.27, 4.91], [1.66, 6.67, 2.01], [3.85, 6.27, 4.13], [1.37, 2.44, 3.42], [4.45, 5.02, 9.2], [8.99, 0.94, 9.35], [1.63, 4.68, 9.15], [5.35, 8.64, 3.95], [1.08, 2.97, 7.16], [6.84, 9.95, 0.05], [0.99, 0.1, 2.43], [6.71, 5.46, 3.48], [3.53, 9.53, 7.45], [2.02, 4.21, 0.76], [0.63, 3.99, 3.67], [3.71, 3.86, 0.48], [5.53, 8.65, 1.65], [8.79, 6.7, 7.01], [0.57, 4.5, 7.85], [0.01, 6.12, 1.52], [2.36, 1.2, 5.41], [1.64, 1.5, 9.38], [9.95, 2.07, 1.37], [2.14, 0.36, 8.21], [1.22, 4.93, 2.17], [1.48, 1.37, 6.94], [3.68, 7.09, 2.48], [1.42, 7.87, 3.36], [5.32, 1.01, 1.82], [5.31, 3.74, 8.02], [0.6, 9.82, 7.38], [5.14, 4.91, 6.4], [8.4, 3.84, 2.55], [8.36, 8.69, 8.52], [2.14, 9.59, 4.9], [9.85, 5.19, 6.46], [6.66, 7.44, 1.92], [0.78, 0.31, 5.69], [9.59, 5.05, 2.84], [5.98, 3.17, 2.89], [4.41, 4.34, 4.6], [9.69, 7.88, 3.79], [3.98, 2.65, 7.34], [2.15, 6.25, 3.66], [5.02, 7.34, 4.87], [1.95, 8.66, 7.67], [3.47, 9.69, 2.8], [5.15, 3.28, 6.32], [1.08, 5.53, 5.2], [3.68, 5.78, 6.88], [2.81, 5.38, 5.17], [3.07, 5.48, 0.22], [3.23, 1.17, 7.0], [5.28, 6.59, 6.34], [0.2, 7.8, 2.1], [3.86, 3.37, 8.86], [7.53, 1.97, 1.22], [9.4, 6.35, 4.49], [2.48, 3.87, 7.74], [3.63, 0.01, 5.76], [8.91, 6.65, 2.82]], "C": [[9.18, 9.95, 8.13], [3.03, 7.92, 0.09], [3.01, 6.78, 1.11], [2.03, 9.34, 3.33], [0.16, 1.76, 9.89], [8.53, 6.02, 5.76], [4.41, 8.46, 2.67], [2.87, 8.56, 6.16]], "H": [[6.05, 7.08, 7.1], [4.69, 9.99, 5.19], [6.36, 3.42, 8.48], [4.07, 8.13, 9.82], [2.65, 8.89, 0.44], [4.51, 3.5, 1.25], [9.52, 6.94, 8.86], [4.53, 9.13, 7.95], [8.47, 0.38, 7.4], [8.57, 2.91, 6.88], [6.26, 9.43, 3.96], [6.58, 7.98, 9.34], [9.87, 0.66, 5.04], [5.9, 2.58, 5.73], [7.67, 5.36, 5.75], [9.64, 5.89, 0.41], [9.91, 2.77, 9.51], [9.09, 8.86, 4.08], [9.69, 9.49, 0.81], [5.45, 5.6, 9.51]], "N": [[6.26, 2.09, 1.94], [7.36, 6.61, 2.67], [4.11, 0.99, 2.62], [7.17, 8.8, 9.27], [0.23, 9.19, 1.59], [7.72, 1.05, 0.09], [8.85, 7.32, 8.19], [2.52, 2.14, 4.26], [8.66, 2.7, 1.74], [4.7, 3.26, 3.6], [0.82, 1.56, 2.41], [5.76, 9.88, 1.01], [7.06, 4.15, 3.03]]}}, "density": {"method": "It's an input.", "g_per_cm3": 1.76}, "pressure": {"method": "The static pressure at that density, in r²SCAN+rVV10 by our DFT code.", "known_error": "It was within 1.5 GPa of VASP's in 19 films. It depends on the quench, and isn't a prediction of a deposited film's stress.", "gpa": -1.0}, "thermal_conductivity": {"method": "Calculated by the harmonic theory of Allen and Feldman, in r²SCAN+rVV10 without spin, by our plane-wave PAW DFT code. That relaxed the cell's atoms again at its volume, to 0.003 eV/Å, and found its force constants by perturbation theory, at 500 eV and the k-point (¼, ¼, ¼). They were interpolated to 4×4×4 wavevectors, with the long-ranged forces of the Born charges. A mode's diffusivity sums its couplings to the others by the heat flux, and we gave that sum's delta function a Gaussian's standard deviation of 2.2 meV, which is four spacings of the lower half of the modes. The modes have Bose–Einstein statistics, and the structure is frozen at every temperature. Anharmonicity, the long free paths of sound waves, any electrons' heat and a film's interfaces are left out.", "known_error": "It failed its check, and can read far too low. For 17 films of silicon nitride, silicon and carbon at room temperature, it gave a median 0.7 of the measured value, and 0.4 to 1.0 for eight in ten. It told them apart no better than one constant does. Hydrogenated silicon came out at a third of the measured value, and a bulk diamond-like carbon at under a tenth. Three carbon films read 0.8 to 1.5 at room temperature, and 0.4 to 0.9 at 100 K.", "cautions": ["Some of these results are doubtful; see the notes after them."], "at_300_k_w_per_m_k": 0.97, "along_x_y_and_z_at_300_k_w_per_m_k": [0.83, 1.18, 0.902], "by_temperature_w_per_m_k": {"100 K": 0.329, "150 K": 0.529, "200 K": 0.705, "250 K": 0.852, "300 K": 0.97, "400 K": 1.14, "500 K": 1.24, "600 K": 1.31}, "notes_on_the_results": {"cautions": ["In this cell, halving or doubling the Gaussian changes the value at 100 K by 12%."]}}, "dielectric_response": {"method": "Perturbation theory in r²SCAN+rVV10 by our DFT code, on a shifted 2×2×2 mesh, with the ions' part from the harmonic modes at Γ. One soft mode can dominate that part in a cell.", "known_error": "These weren't checked against measurements, and defect levels in a quenched cell's gap can inflate them. In 16 cells the electronic constant was a median 7% above that of a method in VASP, and the static one 11%.", "electronic_dielectric_constant": 5.96, "static_dielectric_constant": 8.22, "mean_born_charges_e": {"B": 0.57, "C": -1.24, "H": -0.07, "N": -2.23}}, "notes_on_the_results": {"remarks": ["1 of the 6 melts ended with crystallites or stacked layers, and is left out.", "One melt gave no relaxation. The relaxation stalled.", "The cells together hold free molecules, which a real film might lose: 1 CH4."]}, "run_times": ["r²SCAN+rVV10 relaxation, perturbation theory with a field and Allen–Feldman sums in our DFT code (112 atoms): 503 s on 16 vCPUs (AMD EPYC)."]}